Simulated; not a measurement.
{"formula": "La4CBi2", "space_group": "I4/mmm", "property": "optical response and colour of a metal", "method": {"name": "r²SCAN+rVV10", "program": "dft", "known_error": "In our tests on 21 metals, its reflectance near 633 nm missed the measured one by 4 percentage points in the median, but by 19 to 28 in copper, TiN and AuAl₂, and in an earlier test by 38 in VN."}, "notes": ["The spectrum is that of independent particles, without local fields or spin–orbit coupling. The free electrons' damping isn't calculated, but taken as 0.1 eV. The transitions between bands are smeared by 0.1 eV, and their lifetimes, which would smooth peaks and dips, are left out.", "A reflectance is a flat surface's at normal incidence, and the colour is that of its mirror reflection in daylight. They and ε are means over polarisations. The film is free-standing and has that mean ε, and the sunlight is AM1.5G. The sphere is far smaller than the wavelength, and a value for a range is a mean over photon energy. The dip is the lowest clear local minimum from 390 to 750 nm, and its place is only rough.", "r²SCAN+rVV10 misplaces the f levels of La, so the transitions from or to them are unreliable.", "The lowest plasmon is taken as the first energy at which ε₁ rises through zero with an ε₂ under 2, or under 5 if that zero is sharp. The strongest peak of energy loss can lie far higher. Over 8 eV ε₁ often grazes zero, so the plasmon can be many eV wide, and another zero could have counted. Its energy hasn't been tested against measurement."], "structure": {"cell": {"a": 5.136, "c": 16.753}, "sites": [["La", "4c", 0, 0.5, 0], ["La", "4e", 0, 0, 0.1573], ["C", "2a", 0, 0, 0], ["Bi", "4e", 0, 0, 0.3588]], "relaxed_in": "r²SCAN+rVV10", "starting_structure": "a calculated one from the Alexandria database"}, "values": {"unscreened_plasma_energy_of_free_electrons_eV": 2.85, "least_unscreened_plasma_energy_over_polarisations_eV": 2.63, "polarisation_of_plasmon_and_onset": "across c", "lowest_plasmon_eV": 11.07, "interband_onset_eV": null, "reflectance_percent": {"450 nm": 38, "550 nm": 40, "633 nm": 35, "650 nm": 34}, "permittivity_at_633_nm": {"ε1": 9.5, "ε2": 9.1}, "dip_in_reflectance": {"wavelength_nm": 410, "reflectance_percent": 35}, "interband_ε2": {"0.5 eV": 32, "0.75 eV": 17, "1 eV": 8.9, "1.25 eV": 6.8, "1.5 eV": 6.1, "2 eV": 9.4, "3 eV": 9.3, "5 eV": 10}, "colour_CIELAB": {"L*": 68, "a*": -5, "b*": 1, "C*": 5}, "sunlight_absorbed_by_an_opaque_piece_percent": 59, "daylight_through_a_10_nm_film_percent": 36, "width_of_hyperbolic_range_eV": 0.0, "absorption_of_a_small_sphere_in_water_um2_per_um3": {"400 to 700 nm": 13, "700 to 1350 nm": 10}, "mean_interband_ε2_from_800_to_2500_nm": 13}, "ground_state": {"method": "r²SCAN+rVV10", "program": "dft", "energy_above_hull_meV_per_atom": 36, "magnetic_order": "none"}, "notes_on_the_results": {"notes": ["The free electrons' plasma energy is 2.85 eV (3.0 across c and 2.6 along c). The plasmon is given for light polarised across c, where the crystal conducts best. That polarisation's ε₁ first rises through zero at 1.31 eV, but with an ε₂ of 5.7 that is too damped to count as a plasmon. The lowest zero that is sharp, or has little loss, is the plasmon at 11.07 eV.", "Up to 8 eV, the mean ε₂ of the transitions between bands has local peaks of 12 at 2.3 eV and 13 at 3.5 eV. For light polarised across c, the ε₂ of the transitions between bands is already over 1 at 0.3 eV, the lowest energy that is looked at, so no onset is given. A clear window, in which it stays under 1 just above the plasmon, is looked for only where the plasmon lies under 5 eV.", "At 633 nm, by axis, ε is 8.2 + 6.9i across c and 12 + 13i along c. Depending on the polarisation, it reflects 31% across c and 42% along c, a contrast of 11 points.", "Between 0.5 and 5 eV, a small sphere of it in water absorbs with its most prominent peak at 1.23 eV, where its cross-section for each volume is 15 μm² per μm³ and ε is −2.1 + 6.1i for the polarisation that absorbs most. By 5 eV that cross-section has risen further, to 54. The sphere's plasmon needs ε₁ near −3.5 and a small ε₂.", "From 4.28 eV to 4.87 eV, ε₁ is negative for one polarisation and positive for another, and that is the widest of several such stretches. But to count as hyperbolic it has to be larger in size than ε₂ in both, and no such range is 0.05 eV wide. Within that stretch it comes nearest at 4.60 eV, where ε is −1.2 + 9.8i across c and 4.5 + 11i along c."]}, "run_times": {"this_property": ["r²SCAN+rVV10 single point with independent-particle optics (7 atoms, 288 k-points, 144-point k-mesh for the optics, 151 bands, k·p interpolation between the k-points): 86 s on 4 vCPUs (AMD EPYC)."]}}